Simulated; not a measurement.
{"formula": "ZrTi5Pd6", "space_group": "Cmmm", "property": "magnetic ordering temperature, exchange couplings and magnons", "method": {"name": "r²SCAN linear response, with a classical Monte Carlo", "program": "The DFT code and UppASD 6.0.2"}, "notes": ["The spins are turned slightly, with all the electrons free to relax, and the energy is mapped on E = −Σ J e·e over pairs of unit vectors, so a positive J favours parallel spins.", "The model leaves out anisotropy, which can hold a collinear order against a small gain.", "The Curie–Weiss temperature is much rougher than an ordering temperature, and can have the wrong sign where couplings compete.", "A coupling's neighbours are the number of such pairs that an atom of its first site has, on average.", "An element's sites are numbered as they come in the structure.", "The remaining notes are on the crystal's structure and ground state.", "r²SCAN can give a metal moments that are too large, or that the real one lacks, and can choose the wrong order."], "caution": "Some of these results are doubtful; see the notes after them.", "structure": {"cell": {"a": 4.063, "b": 12.171, "c": 7.732}, "sites": [["Zr", "2a", 0, 0, 0], ["Ti", "2d", 0, 0, 0.5], ["Ti", "4i", 0, 0.3245, 0], ["Ti", "4j", 0, 0.3339, 0.5], ["Pd", "4l", 0, 0.5, 0.256], ["Pd", "8n", 0, 0.1678, 0.2565]], "relaxed_in": "r²SCAN", "starting_structure": "a calculated one from the Alexandria database"}, "values": {"curie_temperature_K": null, "mean_field_temperature_K": null, "curie_weiss_temperature_K": 177, "model_keeps_the_order": false, "magnon_bandwidth_meV": null, "mean_spins_with_what_they_induce_μB": {"Ti1": 0.8, "Ti2": 1.09, "Ti3": 0.8}, "chief_couplings": [{"pair": "Ti2–Ti2", "distance_Å": 2.72, "neighbours": 2, "spins": "parallel", "J_meV": 28.0}, {"pair": "Ti2–Ti2", "distance_Å": 4.27, "neighbours": 1, "spins": "parallel", "J_meV": 8.1}, {"pair": "Ti1–Ti3", "distance_Å": 2.87, "neighbours": 4, "spins": "parallel", "J_meV": 24.2}, {"pair": "Ti1–Ti3", "distance_Å": 4.06, "neighbours": 2, "spins": "parallel", "J_meV": -3.8}, {"pair": "Ti3–Ti3", "distance_Å": 2.88, "neighbours": 2, "spins": "parallel", "J_meV": 21.3}, {"pair": "Ti3–Ti3", "distance_Å": 4.04, "neighbours": 1, "spins": "parallel", "J_meV": -5.1}, {"pair": "Ti3–Ti3", "distance_Å": 4.06, "neighbours": 2, "spins": "parallel", "J_meV": -4.3}, {"pair": "Ti2–Ti3", "distance_Å": 3.87, "neighbours": 2, "spins": "opposed", "J_meV": -2.6}, {"pair": "Ti1–Ti1", "distance_Å": 4.06, "neighbours": 2, "spins": "parallel", "J_meV": -3.7}]}, "ground_state": {"method": "r²SCAN", "program": "dft", "energy_above_hull_meV_per_atom": 57, "magnetic_order": "ferrimagnetic", "kind_of_order_is_decided_in_this_method": false}, "notes_on_the_results": {"notes": ["In this calculation it is a metal. The moment on Zr (0.30 μB) counts as induced, and not as a spin. Induced moments are by Hirshfeld's partitioning.", "All of one atom's couplings add up to: Ti1 +65.7, Ti2 +52.0, Ti3 +67.8 meV. In such a sum each counts as positive where it favours this order. The model fades them out between 12 and 24 Å, and each sum is of the faded ones, though the chief couplings are given whole. In the model, parallel spins lie 6.3 meV per spin above this order, with the structure held.", "Cooled in UppASD, the model ends in a spiral or canted state, 1.2 meV per spin below this order. That gain is 3.8% of the cooled state's energy. In that state the Ti2–Ti2 pairs at 6.42 Å that are parallel in this order have a mean cosine of −0.63, and the Ti2–Ti2 pairs at 8.61 Å that are parallel in this order have a mean cosine of −0.63.", "In a classical Monte Carlo (UppASD) the cooled state orders at 63 K, against 249 K in mean field. Since that state isn't the collinear order that was calculated, neither of its temperatures is given as a value. Couplings from small turns may not hold so far from the calculated order, so they suggest only that turning some spins would lower it. Moments this small change their size as they turn, which the model leaves out, so the temperatures may be wrong by a factor of two or more. In a ferrimagnet the Curie–Weiss temperature describes only the susceptibility far above the transition, and says little about the transition itself.", "The response is on a k-mesh of 576 points, with a smearing of 0.1 eV.", "A metal's distant couplings converge slowly. In our test on 142 metals of up to 16 atoms, by the force theorem, a k-mesh 1.5 times as fine, with the couplings faded out by 36 Å, changed the mean-field temperature by a median 1%. It changed those stiffnesses and magnon speeds that we would give as values by a median 3%, and one in ten by over 14%, and it reversed the order's stability against small turns in 9 of the metals."]}, "run_times": {"this_property": ["r²SCAN single point (12 atoms, 96 k-points, spin-polarised, light settings): 19 s on 4 vCPUs (Intel Xeon).", "r²SCAN single point with exchange couplings (12 atoms, 576 k-points, spin-polarised): 27 min on 16 vCPUs (Intel Xeon).", "UppASD, classical Heisenberg Monte Carlo temperature scan with the model's ground state (5 spins and 3,771 couplings per cell, supercells of some thousands of spins): 8.2 min on 4 vCPUs (AMD EPYC).", "UppASD, classical Heisenberg Monte Carlo temperature scan with the model's ground state, repeated with runs 16 times as long (5 spins and 3,771 couplings per cell, supercells of some thousands of spins): 21 min on 16 vCPUs (Intel Xeon).", "Together these used 13 vCPU-hours."]}}